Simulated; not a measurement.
{"formula": "La2Y3Pd2", "space_group": "C2/m", "property": "surface energy and work function", "of": {"face": "(0 0 1)", "termination": "Y, with Pd at 1.63 Å beneath it as cut"}, "method": {"name": "r²SCAN on a slab", "program": "dft", "known_error": "In our r²SCAN tests on four faces of Fe and Ni, work functions were 0.25 to 1.0 eV too low, and Fe's mean surface energy matched measurement; other magnets' are untested."}, "notes": ["The slab was started in the crystal's magnetic order, and no other was tried at the face.", "The surface stress is rough: in our test on one face of a metal, it went from 0.8 to 1.9 N/m with the mesh and the thickness.", "The slab is bare and stoichiometric. A learned potential (PET-OMat) chose its cut and starting positions, from which r²SCAN relaxed it. A reconstruction may have been missed, and no other thickness was tried.", "The remaining notes are on the crystal's structure and ground state.", "r²SCAN can give a metal moments that are too large, or that the real one lacks, and can choose the wrong order."], "structure": {"cell": {"a": 12.805, "b": 3.789, "c": 9.329, "beta": 117.73}, "sites": [["La", "4i", 0.3384, 0, 0.1875], ["Y", "2a", 0, 0, 0], ["Y", "4i", 0.1161, 0, 0.4376], ["Pd", "4i", 0.3358, 0, 0.76]], "relaxed_in": "r²SCAN", "starting_structure": "a calculated one from the Alexandria database", "slab": {"atoms": 14, "thickness_A": 16.5, "surface_cell": {"a": 3.79, "b": 6.68, "gamma": 106.5}}}, "values": {"surface_energy_J_per_m2": 0.99, "work_function_eV": 3.04, "tensile_surface_stress_averaged_over_directions_N_per_m": 0.4, "outer_atoms_move_out_from_slab_middle_A": {"Y": -0.28}}, "ground_state": {"method": "r²SCAN", "program": "dft", "energy_above_hull_meV_per_atom": 17, "magnetic_order": "ferromagnetic"}, "notes_on_the_results": {"notes": ["The cut breaks 16.5 La–Y (3.78 Å), 12.4 Y–Y (3.60 to 3.66 Å) and 8.2 Y–Pd (3.01 Å) bonds per nm², for the two new faces together.", "Another cut of this face gives 0.97 J/m²."]}, "run_times": {"this_property": ["The learned potential PET-OMat, first guess at the structure, which DFT may not use (7 atoms): 11 s on 4 vCPUs (AMD EPYC).", "The learned potential PET-OMat, screening and relaxations of candidate slabs, 3 runs (at most 96 atoms): from 24 s (1 face) to 1.7 min (15 faces) on 16 vCPUs (Intel Xeon), summing to 2.5 min.", "r²SCAN relaxation in a fixed cell, 7 runs (spin-polarised, cell with vacuum): from 2.1 min (14 atoms, 60 k-points, 6 steps) to 10 min (28 atoms, 30 k-points, 8 steps) on 16 vCPUs, summing to 28 min.", "r²SCAN single point, 13 runs (spin-polarised): from 84 s (14 atoms, 135 k-points, cell with vacuum) to 7.3 min (28 atoms, 60 k-points, cell with vacuum) on 16 vCPUs, summing to 49 min.", "Together these used 21 vCPU-hours.", "These runs were for 7 cuts of its faces together."]}}